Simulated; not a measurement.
{"formula": "Fe4Pt5Ag", "space_group": "P4/mmm", "property": "electric field gradients and quadrupole couplings", "method": {"name": "r²SCAN", "program": "dft", "known_error": "These runs use the DFT code's usual PAW data, as the ground state did."}, "notes": ["The gradients are for atoms at rest. Vzz is the tensor's principal value of largest size. A site's number counts its element's sites in the structure's order.", "Spin–orbit coupling is left out, which can move the gradients at and beside Pt. In our tests it moved some heavy elements' by next to nothing, and Bi's in Bi₂Se₃ by over half.", "The gradients are those of the magnetic state, whose order, uneven filling of the orbitals or slight distortion can give a site a gradient or an asymmetry that the structure's symmetry forbids. Where it makes a site's atoms differ, the largest is given.", "The remaining notes are on the crystal's structure and ground state.", "r²SCAN puts the magnetic metals Cr, Fe and Co too low in energy beside many of their compounds, so one that has been made can seem unstable, most of all where that element is among its competing phases.", "r²SCAN can give a metal moments that are too large, or that the real one lacks, and can choose the wrong order."], "caution": "Some of these results are doubtful; see the notes after them.", "structure": {"cell": {"a": 2.754, "c": 18.959}, "sites": [["Fe", "2g", 0, 0, 0.0973], ["Fe", "2g", 0, 0, 0.2925], ["Pt", "1c", 0.5, 0.5, 0], ["Pt", "2h", 0.5, 0.5, 0.1947], ["Pt", "2h", 0.5, 0.5, 0.3861], ["Ag", "1b", 0, 0, 0.5]], "relaxed_in": "r²SCAN", "starting_structure": "a calculated one from the Alexandria database"}, "values": {"sites": {"Fe1": {"Vzz_1e21_V_per_m2": 2.6, "asymmetry": 0.0}, "Fe2": {"Vzz_1e21_V_per_m2": 1.73, "asymmetry": 0.0}, "Pt1": {"Vzz_1e21_V_per_m2": 7.74, "asymmetry": 0.0, "Vzz_axis": "along c"}, "Pt2": {"Vzz_1e21_V_per_m2": 6.96, "asymmetry": 0.0, "Vzz_axis": "along c"}, "Pt3": {"Vzz_1e21_V_per_m2": 12.1, "asymmetry": 0.0, "Vzz_axis": "along c"}, "Ag": {"Vzz_1e21_V_per_m2": -1.89, "asymmetry": 0.0}}}, "ground_state": {"method": "r²SCAN", "program": "dft", "energy_above_hull_meV_per_atom": 11, "magnetic_order": "ferromagnetic", "kind_of_order_is_decided_in_this_method": false}, "notes_on_the_results": {"notes": ["By Löwdin's projections in the DFT code, Pt1's d orbitals hold 9.06 electrons, and dxy + dx²−y² − (dxz + dyz)/2 − dz² is −0.05, with z along the axis of Vzz; Pt2's d orbitals hold 9.07 electrons, and dxy + dx²−y² − (dxz + dyz)/2 − dz² is −0.06, with z along the axis of Vzz; Pt3's d orbitals hold 9.11 electrons, and dxy + dx²−y² − (dxz + dyz)/2 − dz² is −0.06, with z along the axis of Vzz. These counts move charge from anions to cations, so they compare only between sites with like neighbours, and to about 0.03 electron. A positive imbalance makes Vzz more positive, but uneven p orbitals, which aren't counted, often outweigh it.", "The gradient at Pt1, Pt2 and Pt3 is what is left of large parts that cancel.", "At Fe1, Fe2 and Ag, a coarser mesh of k-points may change the gradient by up to a quarter, or by 0.04 × 10²¹ V/m² where it is small.", "We haven't compared a gradient at Pt1, Pt2 and Pt3 with measurement, so the known error doesn't cover it.", "The remaining notes are on the crystal's structure and ground state.", "The magnetic order is undecided, since the lowest states are too close to rank with confidence."]}, "run_times": {"this_property": ["r²SCAN single point with electric field gradients (10 atoms, 2,646 k-points, spin-polarised): 54 s on 16 vCPUs (Intel Xeon).", "r²SCAN single point with electric field gradients on a coarser k-mesh as a check (10 atoms, 1,296 k-points, spin-polarised): 2.5 min on 4 vCPUs (Intel Xeon).", "r²SCAN single point (10 atoms, 648 k-points, spin-polarised): 38 s on 16 vCPUs (AMD EPYC).", "Together these used 34 vCPU-minutes."]}}